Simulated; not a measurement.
{"formula": "TaCo4Al5", "space_group": "P4/mmm", "property": "orbital make-up of the electronic states", "method": {"name": "r²SCAN, with Löwdin's projections of the states", "program": "our DFT code", "known_error": "In our tests on 61 crystals, our DFT code and VASP agreed within 0.05 eV on a centre and 1 point on a share nine times in ten, but another choice of orbitals often changes a share by 10 to 60% of itself, and typically moves a centre by 0.1 eV, or by 0.3 for an early metal's d and 0.7 for a metal's p."}, "notes": ["Our DFT code projects the states on free atoms' orbitals, made orthogonal by Löwdin's method, and our own script averages over energy, so counts and shares are approximate.", "A shell's centre is the mean energy of the middle 80% of its filled states, over all its element's atoms, and its marks are the means around their 10% and 90% points. Its count includes its share of the bonds, so a formally empty shell has one too.", "Energies are from the Fermi level, and states are counted down to −12 eV, or −17 for Ta 5d and Al 3p. A shell may have gaps between its marks, so its centre is a mean and needn't be a level. Weight in a distant band can pull a mark far out, and the centre too.", "Densities of states are of both spins, and are converged to about 5%, except beside narrow peaks and in dips. Those at the Fermi level are averaged over about 0.1 eV, so beside a steep edge they take in its tail.", "The rest of the states lies in shells that aren't named, such as most elements' outer s, or in no orbital, as between the atoms. Most metals' empty p shells aren't projected on, so their neighbours' counts and shares take in part of that weight.", "These states are calculated without spin–orbit coupling, which would split Ta 5d.", "The remaining notes are on the crystal's structure and ground state.", "r²SCAN puts the magnetic metals Cr, Fe and Co too low in energy beside many of their compounds, so one that has been made can seem unstable, most of all where that element is among its competing phases.", "r²SCAN can give a metal moments that are too large, or that the real one lacks, and can choose the wrong order."], "caution": "The crystal's structure or ground state is in some doubt; see the notes after the results.", "values": {"filled_shells": {"Ta 5d": {"electrons_per_atom": 4.2, "centre_eV": -2.42, "lower_mark_eV": -5.3, "upper_mark_eV": -0.7}, "Co 3d": {"electrons_per_atom": 8.1, "centre_eV": -1.98, "lower_mark_eV": -3.9, "upper_mark_eV": -0.9}, "Al 3p": {"electrons_per_atom": 2.3, "centre_eV": -4.27, "lower_mark_eV": -8.1, "upper_mark_eV": -1.5}}, "states_at_the_fermi_level_per_eV_per_atom": 0.31, "mean_states_per_eV_per_atom_in_ranges_from_the_fermi_level": {"−1.5 to 0 eV": 0.98, "−0.3 to 0 eV": 0.3, "0 to 0.3 eV": 0.3, "0 to 1.5 eV": 0.42}, "shares_at_the_fermi_level_percent": {"Co 3d": 54, "Al 3p": 19, "Ta 5d": 18, "the rest": 9}, "states_at_the_fermi_level_per_eV_per_atom_of_its_element": {"Ta 5d": 0.54, "Co 3d": 0.42, "Al 3p": 0.12}}, "structure": {"cell": {"a": 2.838, "c": 15.374}, "sites": [["Ta", "1a", 0, 0, 0], ["Co", "2g", 0, 0, 0.2228], ["Co", "2g", 0, 0, 0.4079], ["Al", "1d", 0.5, 0.5, 0.5], ["Al", "2h", 0.5, 0.5, 0.1325], ["Al", "2h", 0.5, 0.5, 0.3158]], "relaxed_in": "r²SCAN", "starting_structure": "a calculated one from the Alexandria database"}, "ground_state": {"method": "r²SCAN", "program": "our DFT code", "energy_above_hull_meV_per_atom": 21, "magnetic_order": "antiferromagnetic"}, "notes_on_the_results": {"notes": ["Within 1.5 eV of the Fermi level the density of states, per eV and atom and averaged over about 0.1 eV, is highest (2.27) at the lower end of that range. Within 1.5 eV of the Fermi level it is lowest (0.27) at +0.30 eV.", "The remaining notes are on the crystal's structure and ground state.", "In its magnetic order, a distortion strains the crystal by up to 0.7%, which is averaged out in the structure that is given."]}, "run_times": {"this_property": ["Our DFT code, r²SCAN single point with density of states (20 atoms, 588 k-points, 3,312-point k-mesh for the density of states, spin-polarised): 4.6 min on 16 vCPUs (AMD EPYC)."]}}